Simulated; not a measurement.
{"formula": "B6As", "space_group": "R-3m", "property": "point defect", "of": {"defect": "As vacancy"}, "method": {"name": "r²SCAN supercell at one k-point, searched from several starting structures in PBEsol, corrected for its size, and set against HSE06's band edges", "program": "VASP 6.6.1, with our DFT code for the band edges and the permittivity, our DFT code for the search for higher spins, and pydefect 0.10.1 for the correction", "known_error": "This sort of defect wasn't checked systematically, but donors' levels deeper than 0.1 eV were 0.4 eV from measured ones on average, and anion vacancies' 0.6 eV; formation energies were 0.5 eV off for Schottky and Frenkel pairs, nearly all in halides, and a like calculation of neutral oxygen vacancies was 0.8 eV off."}, "notes": ["Charges from +3 to −3 were calculated, in a supercell of 112 atoms whose images lie 10.6 Å apart. There, at one mean-value k-point, away from Γ, VASP relaxed 20 defect structures with PBEsol, and then, with r²SCAN, the best at each charge that the defect held. A relaxation stops, often at its first step in the second functional, once it is predicted to gain under 4 meV more in the first or 8 meV in the second, and that gain is counted. One that runs out of steps may have up to 50 meV left. The size correction (after Kumagai and Oba) uses a static permittivity of 7.5 to 8.2 by axis.", "The remaining notes are on the crystal's structure and ground state.", "The gap in r²SCAN is typically 20 to 30% too narrow, by our tests."], "values": {"host_band_gap_eV": 3.4, "stable_charges": [1, 0, -1, -2], "further_charges_may_be_stable": true, "transition_levels": [{"charges": "+1/0", "above_valence_band_eV": 1.61, "below_conduction_band_eV": 1.79}, {"charges": "0/-1", "above_valence_band_eV": 2.55, "below_conduction_band_eV": 0.85}, {"charges": "-1/-2", "above_valence_band_eV": 3.08, "below_conduction_band_eV": 0.33}], "formation_energy_with_fermi_level_at_valence_band_top_eV": {"+2": 3.04, "+1": 2.89, "0": 4.5, "-1": 7.05, "-2": 10.13}, "formation_energy_with_fermi_level_in_mid_gap_eV": 4.5, "growth_for_these_energies": {"favours_the_defect": "most", "chemical_potentials_from_elements_at_0_K_eV": {"As": -1.47}, "in_equilibrium_with": ["elemental B"]}, "opposite_growth": {"chemical_potentials_from_elements_at_0_K_eV": {"As": 0.0}, "in_equilibrium_with": ["elemental As"], "adds_to_formation_energy_eV": 1.47}, "unpaired_electrons": {"+1": 0, "0": 1, "-1": null, "-2": null}, "capture_of_a_carrier": {"charge_before": 1, "captures": "electron", "zero_phonon_line_eV": 1.79, "relaxation_energy_eV": 0.21, "mean_phonon_energy_meV": 64, "huang_rhys_factor": null, "classical_barrier_to_nonradiative_capture_eV": null, "emission_peak_if_radiative_eV": 1.57, "emission_width_at_300_K_eV": 0.3}}, "structure": {"cell": {"a": 6.132, "c": 11.896}, "sites": [["B", "18h", 0.1033, 0.8967, 0.3816], ["B", "18h", 0.1503, 0.8497, 0.5279], ["As", "6c", 0, 0, 0.1004]], "relaxed_in": "r²SCAN", "starting_structure": "a calculated one from the Materials Project"}, "ground_state": {"method": "r²SCAN", "program": "our DFT code", "energy_above_hull_meV_per_atom": 0, "magnetic_order": "none"}, "notes_on_the_results": {"notes": ["Aligned by the mean electrostatic potential, HSE06's valence-band top lies 0.34 eV below r²SCAN's, and its conduction-band bottom 0.18 eV above r²SCAN's, whose gap is 2.88 eV with the supercell's settings. Unless it is said below, a deep level stays put while those edges move, so its depth changes by that edge's shift.", "At a charge of +1, its 3 nearest B (at first 2.00 Å away) move about 0.1 Å outwards, and its nearest As (at first 2.39 Å away) moves about 0.25 Å inwards. At a charge of 0, with one unpaired electron and 48% of the atoms' spin on one As, its 3 nearest B (at first 2.00 Å away) move by under 0.05 Å on average, and its nearest As (at first 2.39 Å away) moves about 0.1 Å inwards. At a charge of −1, with two unpaired electrons and 69% of the atoms' spin on two B and one As, its 3 nearest B (at first 2.00 Å away) move by under 0.05 Å on average, and its nearest As (at first 2.39 Å away) moves about 0.2 Å inwards. At a charge of −2, with one unpaired electron and 72% of the atoms' spin on three B, its 3 nearest B (at first 2.00 Å away) move about 0.05 Å inwards, and its nearest As (at first 2.39 Å away) moves about 0.25 Å inwards.", "Where a closed shell's last filled and first empty orbitals lay close in energy and were at least partly localised, our DFT code relaxed it in r²SCAN both without spin and as a triplet. For the charge of −1, where they lay 0.49 eV apart, the triplet was then relaxed in VASP too, and there it lies 0.12 eV lower than the closed shell, and so takes its place. So the spin at −1 is unsure in r²SCAN. No state with opposed spins and no net moment was sought.", "At a charge of +1 the defect can capture an electron from the conduction-band bottom, which frees 1.79 eV. The atoms then move, by 1.3 amu^½ Å in mass-weighted distance, and give 0.21 eV to phonons, so the emission peaks at 1.57 eV. By the forces that set off that motion, the phonons' mean energy is 64 meV. That makes the band 0.27 eV wide at half its height in the cold, and 0.30 eV at 300 K. The classical barrier to capture and the Huang–Rhys factor are too sensitive to the small forces that were left on the initial structure to be given. Any error in HSE06's gap passes into these energies. Stiff modes rule the phonons' mean energy, so a Huang–Rhys factor made from it would be a lower bound. In our tests in GaN, this method's emission peaks were 0.15 to 0.9 eV too low.", "This method gives each carrier all of its band edge's move from r²SCAN to HSE06, or none of it, though a carrier may really take a part. Carriers that several atoms near the defect share are given none, which may leave the calculated state too low at a charge of +2. Carriers in a wide orbital are given all of it, which raises the calculated state by 0.4 eV at a charge of −3, and may be too much. So the energy at a charge of −3 turns on that, and isn't settled.", "Each charge's spin was chosen in PBEsol, unless a triplet was run as above, and at a k-point that splits degenerate levels, so a higher one may be the true one. HSE06 often makes so wide a gap too narrow, by a few tenths of an eV or, in the widest, by over 2 eV, so levels may lie further from one edge or both than is given, and one just inside the true gap may be missed. The edges' error also passes into the formation energies of charged states, and of those with a shallow or localised carrier.", "Separate calculations, on this crystal or similar ones, suggest that, at a charge of −2 or −3, the vacancy may have a lower structure than this search found, in which an atom of another element has left its own site for the empty one. So the values that this is estimated to change most aren't given, and others may be off by some tenths of an eV. The other values and notes are for the structures that were found, which may persist behind a barrier that wasn't calculated."]}, "run_times": {"this_property": ["Our DFT code, r²SCAN single point (14 atoms, 80 k-points): 4 s on 4 vCPUs (AMD EPYC 9R14).", "Our DFT code, HSE06 single point with band energies (14 atoms, 80 k-points, bands at 5 k-points): 41 s on 16 vCPUs (AMD EPYC).", "Our DFT code, r²SCAN single point with band energies (14 atoms, 175 k-points, bands at 4 k-points): 8 s on 4 vCPUs (AMD EPYC).", "Our DFT code, r²SCAN DFPT Γ-point phonons, permittivity and Born charges with their ground state (14 atoms, 5×5×5 k-mesh, further k-points of its own for the field's response): 18 s on 16 vCPUs (AMD EPYC).", "pydefect, finite-size charge corrections, 26 runs: 2 to 4 s each on 4 vCPUs, summing to 62 s.", "Our DFT code, r²SCAN relaxation of a supercell's atoms, to compare its spins, 2 runs (111 atoms, 1 k-point): 41 s (1 step) and 5.8 min (spin-polarised, 4 steps) on 4 vCPUs (Intel Xeon).", "Its runs, timed or not, include those on the perfect crystal, and any on an element, but not those behind its hull of competing phases."]}}